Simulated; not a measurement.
{"formula": "Cu2SnGeAs4", "space_group": "I-4", "property": "optical response and colour of a metal", "method": {"name": "r²SCAN", "program": "dft", "known_error": "In our tests on 21 metals, its reflectance near 633 nm missed the measured one by 4 percentage points in the median, but by 19 to 28 in copper, TiN and AuAl₂, and in an earlier test by 38 in VN."}, "notes": ["The spectrum is that of independent particles, without local fields or spin–orbit coupling. The free electrons' damping isn't calculated, but taken as 0.1 eV. The transitions between bands are smeared by 0.1 eV, and their lifetimes, which would smooth peaks and dips, are left out.", "A reflectance is a flat surface's at normal incidence, and the colour is that of its mirror reflection in daylight. They and ε are means over polarisations. The film is free-standing and has that mean ε, and the sunlight is AM1.5G. The sphere is far smaller than the wavelength, and a value for a range is a mean over photon energy. The dip is the lowest clear local minimum from 390 to 750 nm, and its place is only rough.", "r²SCAN puts the filled d bands of Cu too high, so any transitions from them begin too low, in a true metal by some tenths of an eV.", "The lowest plasmon is taken as the first energy at which ε₁ rises through zero with an ε₂ under 2, or under 5 if that zero is sharp. The strongest peak of energy loss can lie far higher. Over 8 eV ε₁ often grazes zero, so the plasmon can be many eV wide, and another zero could have counted. Its energy hasn't been tested against measurement."], "structure": {"cell": {"a": 5.664, "c": 11.226}, "sites": [["Cu", "2a", 0, 0, 0], ["Cu", "2c", 0, 0.5, 0.25], ["Sn", "2b", 0, 0, 0.5], ["Ge", "2d", 0, 0.5, 0.75], ["As", "8g", 0.2208, 0.2349, 0.132]], "relaxed_in": "r²SCAN", "starting_structure": "a calculated one from the Open Quantum Materials Database"}, "values": {"unscreened_plasma_energy_of_free_electrons_eV": 4.05, "least_unscreened_plasma_energy_over_polarisations_eV": 3.98, "polarisation_of_plasmon_and_onset": "none, as they are those of the mean ε", "lowest_plasmon_eV": 16.12, "interband_onset_eV": null, "reflectance_percent": {"450 nm": 33, "550 nm": 30, "633 nm": 30, "650 nm": 31}, "permittivity_at_633_nm": {"ε1": 2.8, "ε2": 7.0}, "dip_in_reflectance": {"wavelength_nm": 600, "reflectance_percent": 30}, "interband_ε2": {"0.5 eV": 27, "0.75 eV": 16, "1 eV": 21, "1.25 eV": 13, "1.5 eV": 7.2, "2 eV": 6.8, "3 eV": 8.6, "5 eV": 9.4}, "colour_CIELAB": {"L*": 62, "a*": 2, "b*": -4, "C*": 4}, "sunlight_absorbed_by_an_opaque_piece_percent": 54, "daylight_through_a_10_nm_film_percent": 50, "width_of_hyperbolic_range_eV": 0.0, "absorption_of_a_small_sphere_in_water_um2_per_um3": {"400 to 700 nm": 15, "700 to 1350 nm": 12}, "mean_interband_ε2_from_800_to_2500_nm": 16}, "ground_state": {"method": "r²SCAN", "program": "dft", "energy_above_hull_meV_per_atom": 40, "magnetic_order": "none"}, "notes_on_the_results": {"notes": ["The free electrons' plasma energy is 4.05 eV (4.0 across c and 4.2 along c). The mean ε₁ first rises through zero at 1.64 eV, but with an ε₂ of 7.5 that is too damped to count as a plasmon. The lowest zero that is sharp, or has little loss, is the plasmon at 16.12 eV.", "Up to 8 eV, the mean ε₂ of the transitions between bands has local peaks of 24 at 0.9 eV and 13 at 3.7 eV. It is already over 1 at 0.3 eV, the lowest energy that is looked at, so no onset is given. A clear window, in which it stays under 1 just above the plasmon, is looked for only where the plasmon lies under 5 eV.", "At 633 nm, depending on the polarisation, it reflects 32% across c and 27% along c, a contrast of 5 points.", "Between 0.5 and 5 eV, a small sphere of it in water absorbs with its most prominent peak at 1.53 eV, where its cross-section for each volume is 21 μm² per μm³ and ε is −3.6 + 7.0i for the polarisation that absorbs most. By 5 eV that cross-section has risen further, to 53. The sphere's plasmon needs ε₁ near −3.5 and a small ε₂.", "From 4.54 eV to 4.87 eV, ε₁ is negative for one polarisation and positive for another, and that is the widest of several such stretches. But to count as hyperbolic it has to be larger in size than ε₂ in both, and no such range is 0.05 eV wide. Within that stretch it comes nearest at 4.66 eV, where ε is −1.3 + 12i across c and 1.1 + 10i along c."]}, "run_times": {"this_property": ["r²SCAN single point with independent-particle optics (8 atoms, 432 k-points, 115 bands, k·p interpolation between the k-points): 85 s on 4 vCPUs (AMD EPYC)."]}}